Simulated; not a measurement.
{"formula": "Sr2MgSi2O7", "space_group": "P-42_1m", "property": "relaxed structure and ground state", "method": {"name": "rev-vdW-DF2", "program": "VASP 6.6.1", "in_general": "The crystal is relaxed with density functional theory in VASP, a plane-wave PAW code, using rev-vdW-DF2, a nonlocal van der Waals functional, with spin. DFT starts from a learned potential's guess (PET-MAD or PET-OMat) where that lies near the starting structure, and from the starting structure too where the guess goes far. A few collinear magnetic orders are tried wherever a moment survives, and the relaxation keeps the starting symmetry unless such an order lowers it. All this is at 0 K, for perfectly ordered crystals, without zero-point energy, spin–orbit coupling or a Hubbard U. VASP gives the energies, forces and stresses, and our own optimiser moves the atoms and the cell, with the stress corrected for the finite cutoff."}, "structure": {"cell": {"a": 8.037, "c": 5.175}, "sites": [["Sr", "4e", 0.1652, 0.6652, 0.4924], ["Mg", "2a", 0, 0, 0], ["Si", "4e", 0.3608, 0.8608, 0.0566], ["O", "2c", 0, 0.5, 0.8338], ["O", "4e", 0.3601, 0.8601, 0.7442], ["O", "8f", 0.0794, 0.1891, 0.7991]], "relaxed_in": "rev-vdW-DF2", "starting_structure": "a measured one from the Crystallography Open Database", "before_relaxation": {"space_group": "P-42_1m", "cell": {"a": 8.011, "c": 5.164}, "sites": [["Sr", "4e", 0.1659, 0.6659, 0.4926], ["Mg", "2a", 0, 0, 0], ["Si", "4e", 0.3647, 0.8647, 0.0542], ["O", "2c", 0, 0.5, 0.842], ["O", "4e", 0.3616, 0.8616, 0.7494], ["O", "8f", 0.0788, 0.1947, 0.8111]]}}, "values": {"volume_Å3_per_atom": 13.93, "density_g_per_cm3": 3.65, "formation_energy_eV_per_atom": -3.143, "band_gap_eV": 4.53, "least_direct_gap_eV": 4.79, "magnetic_order": "none"}, "measured": ["Measured at 293 K: a = 8.011 Å and c = 5.164 Å (Endo et al., Inorganic Chemistry, 2010; COD 4317123). The relaxed volume is 0.9% larger. In the measured cell, the relaxed fractional coordinates put every atom within 0.08 Å of its measured place."], "notes_on_the_results": {"notes": ["Relaxed Sr₂MgSi₂O₇: space group P-42_1m, 24 atoms in the primitive cell, 13.93 Å³ per atom, 3.65 g/cm³", "Neighbours: Sr has 8 O at 2.55 to 2.78 Å. Mg has 4 O at 1.95 Å [MgO₄ tetrahedron, angles 107 to 116°]. Si has 4 O (1 at 1.62, 2 at 1.64 and 1 at 1.68 Å) [SiO₄ tetrahedron, angles 102 to 117°]. O1 has 2 Si at 1.68 Å (141° apart) and 2 Sr at 2.58 Å. O2 has 1 Si at 1.62 Å and 3 Sr (1 at 2.57 and 2 at 2.75 Å). O3 has 1 Si at 1.64 Å, 1 Mg at 1.95 Å and 2 Sr at 2.55 and 2.78 Å. The shortest Mg–Si distance is 3.12 Å, Si–Si 3.16 Å, Sr–Si 3.17 Å, Sr–Sr 3.76 Å and Sr–Mg 3.94 Å.", "Formation energy: −3.143 eV per atom, from fcc Sr (space group Fm-3m), hcp Mg (space group P6_3/mmc), Si (space group Fd-3m) and O₂ molecules.", "Magnetism: no moments survive from a start with parallel spins.", "Band gap (rev-vdW-DF2): 4.53 eV, indirect, from Z to Γ. The least direct gap is 4.79 eV, at Γ."]}, "run_times": {"this_calculation": ["VASP, rev-vdW-DF2 single point, 2 runs (24 atoms): 88 s (16 k-points, spin-polarised, light settings) and 1.9 min (72 k-points) on 32 vCPUs.", "The learned potential PET-OMat, finite-difference Hessian to precondition DFT's relaxation (24 atoms): 11 s on 4 vCPUs (AMD EPYC).", "VASP, rev-vdW-DF2 relaxation (24 atoms, 16 k-points, 3 steps): 3.8 min on 32 vCPUs (AMD EPYC).", "VASP, rev-vdW-DF2 single point with band energies (24 atoms, 24 k-points, bands at 51 k-points): 5.8 min on 32 vCPUs (AMD EPYC).", "Together these used 6.9 vCPU-hours."]}}